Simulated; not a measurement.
{"formula": "Cs3AcSb2Te6", "space_group": "C2/m", "property": "Bader charges", "method": {"name": "r²SCAN+rVV10, with Bader's analysis of the density", "program": "our DFT code", "known_error": "In our tests on over 100 crystals, our DFT code's and VASP's mean charges of an element differed by 0.01 e in the median, and by about 0.3 e at most, in perchlorates, where our DFT code's match a calculation with all the electrons."}, "notes": ["A Bader charge is not an oxidation state: in a salt it's usually smaller, and in an alloy it also counts how the atoms share the space.", "Our own script averages the atoms' charges, and gives any maximum of the density on a bond between two like atoms of a non-metal or metalloid to those atoms.", "The values leave out spin–orbit coupling.", "The remaining notes are on the crystal's structure and ground state.", "The gap in r²SCAN+rVV10 is typically 20 to 30% too narrow, by our tests.", "With spin–orbit coupling a gap in r²SCAN+rVV10 is usually too narrow, so it needn't be nearer the real one than the gap without."], "values": {"mean_charges_e": {"Cs": 0.75, "Ac": 1.9, "Sb": 0.74, "Te": -0.94}, "mean_basin_volumes_Å3": {"Cs": 41.1, "Ac": 27.9, "Sb": 26.0, "Te": 48.5}}, "structure": {"cell": {"a": 8.021, "b": 13.884, "c": 9.283, "beta": 106.8}, "sites": [["Cs", "2a", 0, 0, 0], ["Cs", "4g", 0, 0.3402, 0], ["Ac", "2d", 0, 0.5, 0.5], ["Sb", "4h", 0, 0.1672, 0.5], ["Te", "4i", 0.2104, 0, 0.6923], ["Te", "8j", 0.2425, 0.3233, 0.6957]], "relaxed_in": "r²SCAN+rVV10", "starting_structure": "a calculated one from the Alexandria database"}, "ground_state": {"method": "r²SCAN+rVV10", "program": "our DFT code", "energy_above_hull_meV_per_atom": 31, "magnetic_order": "none"}, "run_times": {"this_property": ["Our DFT code, r²SCAN+rVV10 single point with Bader charges (12 atoms, 100 k-points): 31 s on 16 vCPUs (Intel Xeon)."]}}